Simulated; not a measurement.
{"formula": "Yb2O2(CO3)", "space_group": "Cmcm", "property": "effective masses", "method": {"name": "r²SCAN without spin–orbit coupling or phonons, as the bare bands' conductivity masses, averaged over each edge's carriers at 300 K", "program": "The DFT code and BoltzTraP2 26.3.1"}, "notes": ["A carrier's mass is the harmonic mean over directions.", "The distance to the next band is the least at one k-point, among the states within 0.1 eV of the edge.", "Spin–orbit coupling on its heavy atoms can change the masses markedly.", "The moments are held in their order, which a real crystal may have lost at 300 K. Another order, even of nearly the same energy, can halve or double a heavy mass.", "Values are capped at 50 mₑ. A heavier mass is only rough, and the interpolation's noise can make it far too light.", "Coordinates of k are in the reciprocal axes of the conventional cell.", "The remaining notes are on the crystal's structure and ground state.", "r²SCAN binds trivalent Yb too weakly, by about 0.6 eV for each Yb atom beyond its usual error, and divalent YbCl₂ by 0.4, in our tests against measurement. It also puts Yb's filled 4f levels too high, which narrows the gap of a compound of divalent Yb or closes it.", "Beside the open 4f shell of trivalent Ce, Eu or Yb, the gap in r²SCAN usually opens at the 4f levels, and was 4 to 8 times too narrow in our tests on five oxides.", "r²SCAN can choose the wrong magnetic order, or give one to a crystal that really has none."], "caution": "Some of these results are doubtful; see the notes after them.", "structure": {"cell": {"a": 3.725, "b": 6.731, "c": 14.812}, "sites": [["Yb", "8f", 0, 0.1666, 0.0928], ["C", "4c", 0, 0.4251, 0.25], ["O", "4c", 0, 0.2367, 0.25], ["O", "8f", 0, 0.1635, 0.5572], ["O", "8f", 0, 0.4864, 0.673]], "relaxed_in": "r²SCAN", "starting_structure": "a guess, made by putting other elements into another crystal's structure, and relaxing or resizing it with learned potentials"}, "values": {"electron_mass_mₑ": 21, "electron_masses_by_direction_mₑ": {"along b": 12, "along a": 17, "along c": "over 50"}, "electron_density_of_states_mass_mₑ": 12, "effective_density_of_conduction_states_at_300_K_per_cm3": 1e+21, "conduction_bottom_at": "Γ", "distance_to_the_next_conduction_band_of_its_spin_eV": 0.01, "hole_mass_mₑ": 8.8, "hole_masses_by_direction_mₑ": {"along b": 6.3, "along a": 6.5, "along c": 32}, "hole_density_of_states_mass_mₑ": 5.2, "effective_density_of_valence_states_at_300_K_per_cm3": 3e+20, "valence_top_at": "Γ", "distance_to_the_next_valence_band_of_its_spin_eV": 0.17}, "ground_state": {"method": "r²SCAN", "program": "dft", "energy_above_hull_meV_per_atom": 0, "magnetic_order": "antiferromagnetic"}, "notes_on_the_results": {"notes": ["Electrons, whose edge lies at Γ: 12.5 mₑ along b, 16.9 along a and 3800 along c, with a harmonic mean of 21.5. Their density-of-states mass, with all bands and valleys, is 11.7 mₑ. At the edge's own wavevector, the next band of its spin lies 0.05 eV higher. Among the states within 0.1 eV of the edge, that vertical distance falls to about 0.01 eV.", "HSE06 puts the valence top near k = (0.33, 1, 0), so the holes' masses may differ from these.", "The gap of these bands, 0.73 eV, is well under HSE06's, 4.63, so their edges may be other states than the real ones, or have other shapes."], "on_the_method": {"known_error": "We have no test on magnets or on bands as narrow as its electrons' and holes', whose masses depend strongly on the functional, and whose real carriers often hop as small polarons."}}, "run_times": {"this_property": ["r²SCAN single point with band energies, 4 runs (16 atoms, 300 k-points, spin-polarised): from 20 s (bands at 102 k-points) to 1.7 min (bands at 320 k-points) on 16 vCPUs, summing to 4.1 min.", "BoltzTraP2, band interpolation and Boltzmann transport (16 atoms, 16 bands, 102 irreducible k-points): 8 s on 4 vCPUs (Intel Xeon).", "Together these used 66 vCPU-minutes."]}}